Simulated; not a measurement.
{"formula": "Cu5Te6", "space_group": "C2/m", "property": "orbital make-up of the electronic states", "method": {"name": "r²SCAN, with Löwdin's projections of the states", "program": "our DFT code", "known_error": "In our tests on 61 crystals, our DFT code and VASP agreed within 0.05 eV on a centre and 1 point on a share nine times in ten, but another choice of orbitals often changes a share by 10 to 60% of itself, and typically moves a centre by 0.1 eV, or by 0.3 for an early metal's d and 0.7 for a metal's p."}, "notes": ["Our DFT code projects the states on free atoms' orbitals, made orthogonal by Löwdin's method, and our own script averages over energy, so counts and shares are approximate.", "A shell's centre is the mean energy of the middle 80% of its filled states, over all its element's atoms, and its marks are the means around their 10% and 90% points. Its count includes its share of the bonds, so a formally empty shell has one too.", "Energies are from the Fermi level, and states are counted down to −12 eV, or −17 for Te 5s and Te 5p. A shell may have gaps between its marks, so its centre is a mean and needn't be a level. Weight in a distant band can pull a mark far out, and the centre too.", "Densities of states are of both spins, and are converged to about 5%, except beside narrow peaks and in dips. Those at the Fermi level are averaged over about 0.1 eV, so beside a steep edge they take in its tail.", "The rest of the states lies in shells that aren't named, such as most elements' outer s, or in no orbital, as between the atoms. Most metals' empty p shells aren't projected on, so their neighbours' counts and shares take in part of that weight.", "These states are calculated without spin–orbit coupling, which would split Te 5p."], "caution": "The crystal's structure or ground state is in some doubt; see the notes after the results.", "values": {"filled_shells": {"Cu 3d": {"electrons_per_atom": 9.7, "centre_eV": -3.12, "lower_mark_eV": -4.1, "upper_mark_eV": -2.1}, "Te 5s": {"electrons_per_atom": 1.9, "centre_eV": -11.52, "lower_mark_eV": -12.6, "upper_mark_eV": -7.0}, "Te 5p": {"electrons_per_atom": 4.4, "centre_eV": -3.19, "lower_mark_eV": -5.6, "upper_mark_eV": -0.6}}, "states_at_the_fermi_level_per_eV_per_atom": 0.53, "mean_states_per_eV_per_atom_in_ranges_from_the_fermi_level": {"−1.5 to 0 eV": 0.59, "−0.3 to 0 eV": 0.54, "0 to 0.3 eV": 0.51, "0 to 1.5 eV": 0.43}, "shares_at_the_fermi_level_percent": {"Te 5p": 75, "Cu 3d": 18, "Te 5s": 1, "the rest": 6}, "states_at_the_fermi_level_per_eV_per_atom_of_its_element": {"Cu 3d": 0.21, "Te 5s": 0.013, "Te 5p": 0.73}}, "structure": {"cell": {"a": 6.646, "b": 11.588, "c": 6.76, "beta": 109.72}, "sites": [["Cu", "2a", 0, 0, 0], ["Cu", "4g", 0, 0.3288, 0], ["Cu", "4h", 0, 0.1646, 0.5], ["Te", "4i", 0.2469, 0, 0.7754], ["Te", "8j", 0.236, 0.1728, 0.2545]], "relaxed_in": "r²SCAN", "starting_structure": "a calculated one from the Alexandria database"}, "ground_state": {"method": "r²SCAN", "program": "our DFT code", "energy_above_hull_meV_per_atom": 105, "magnetic_order": "none"}, "notes_on_the_results": {"notes": ["Within 1.5 eV of the Fermi level the density of states, per eV and atom and averaged over about 0.1 eV, is highest (0.69) at the lower end of that range. Within 1.5 eV of the Fermi level it is lowest (0.042) at +1.35 eV.", "The remaining notes are on the crystal's structure and ground state.", "Started from a learned potential's guess instead, DFT relaxes the crystal into another form, with space group C2/m and 25.34 Å³ per atom, which is 9 meV per atom lower, and which the energy above the hull doesn't count."]}, "run_times": {"this_property": ["Our DFT code, r²SCAN single point with density of states (11 atoms, 294 k-points, 1,584-point k-mesh for the density of states): 81 s on 16 vCPUs (Intel Xeon)."]}}